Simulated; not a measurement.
{"formula": "Nb3Sn", "space_group": "Pm-3n", "property": "surface energy and work function", "of": {"face": "(1 0 0)", "termination": "half a plane of Nb, with Nb2Sn at 1.33 Å beneath it as cut"}, "method": {"name": "r²SCAN on a slab", "program": "dft", "known_error": "In our r²SCAN tests on four faces of Fe and Ni, work functions were 0.25 to 1.0 eV too low, and Fe's mean surface energy matched measurement; other magnets' are untested."}, "notes": ["The slab was started in the crystal's magnetic order, and no other was tried at the face.", "The surface stress is rough: in our test on one face of a metal, it went from 0.8 to 1.9 N/m with the mesh and the thickness.", "The cut leaves half of one plane on each side, and a face that ends in a whole plane can have very different values.", "The cut breaks 32.0 Nb–Nb (2.65 to 3.25 Å) and 21.3 Nb–Sn (2.97 Å) bonds per nm², for the two new faces together.", "The slab is bare and stoichiometric. A learned potential (PET-OMat) chose its cut and starting positions, from which r²SCAN relaxed it. A reconstruction may have been missed, and no other thickness was tried.", "The values leave out spin–orbit coupling."], "caution": "The crystal's structure or ground state is in some doubt; see the notes after the results.", "structure": {"cell": {"a": 5.304}, "sites": [["Nb", "6c", 0.25, 0, 0.5], ["Sn", "2a", 0, 0, 0]], "relaxed_in": "r²SCAN", "starting_structure": "a measured one from the Crystallography Open Database", "slab": {"atoms": 32, "thickness_A": 10.6, "surface_cell": {"a": 7.5, "b": 7.5, "gamma": 90.0}}}, "values": {"surface_energy_J_per_m2": 2.05, "work_function_eV": 3.87, "tensile_surface_stress_averaged_over_directions_N_per_m": 2.5, "outer_atoms_move_out_from_slab_middle_A": {"Nb": -0.17}}, "ground_state": {"method": "r²SCAN", "program": "dft", "energy_above_hull_meV_per_atom": 0, "magnetic_order": "ferromagnetic", "kind_of_order_is_decided_in_this_method": false}, "notes_on_the_results": {"notes": ["Another cut of this face gives 2.1 J/m², as the mean of its two sides.", "The remaining notes are on the crystal's structure and ground state.", "The magnetic order is undecided, since the lowest states are too close to rank with confidence. DFT often gives a metal weak moments that the real one lacks, so this one's may not be real."]}, "run_times": {"this_property": ["The learned potential PET-OMat, first guess at the structure, which DFT may not use (8 atoms): 8 s on 4 vCPUs (Intel Xeon).", "The learned potential PET-OMat, screening and relaxations of candidate slabs, 3 runs (at most 96 atoms): from 38 s (1 face) to 73 s (8 faces) on 16 vCPUs, summing to 2.5 min.", "r²SCAN relaxation in a fixed cell, 8 runs (spin-polarised, cell with vacuum): from 10 min (24 atoms, 35 k-points, 5 steps) to 24 min (16 atoms, 49 k-points, 7 steps) on 16 vCPUs, summing to 2.1 h.", "r²SCAN single point, 10 runs: from 90 s (24 atoms, 88 k-points, cell with vacuum) to 26 min (16 atoms, 121 k-points, spin-polarised, cell with vacuum) on 16 vCPUs, summing to 76 min.", "r²SCAN single point, 6 runs (8 atoms): from 1.7 min (1,584 k-points) to 12 min (1,584 k-points, spin-polarised) on 4 vCPUs (Intel Xeon), summing to 34 min.", "Together these used 56 vCPU-hours.", "These runs were for 5 cuts of its faces together."]}}